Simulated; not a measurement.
{"formula": "Co4SnS8", "space_group": "F-43m", "property": "spin–orbit splittings at the band edges", "method": {"name": "r²SCAN with spin–orbit coupling", "program": "dft", "known_error": "In our tests on 11 semiconductors with no atom heavier than tellurium, r²SCAN's split-off energies were typically 5% under the measured ones (in Carrier and Wei, arXiv:cond-mat/0403409), while its gaps are usually too narrow, and its spin splittings have had only one test against measurement (Sakano et al., arXiv:1205.3005)."}, "notes": ["The bands, and so the gap, were made self-consistent with spin–orbit coupling, with no atom moved.", "Coordinates of k are in the reciprocal axes of the conventional cell."], "caution": "Some of these results are doubtful; see the notes after them.", "structure": {"cell": {"a": 9.742}, "sites": [["Co", "16e", 0.3808, 0.3808, 0.3808], ["Sn", "4a", 0, 0, 0], ["S", "16e", 0.1429, 0.1429, 0.1429], ["S", "16e", 0.6075, 0.6075, 0.6075]], "relaxed_in": "r²SCAN", "starting_structure": "a calculated one from the Alexandria database"}, "values": {"r²SCAN_gap_without_the_coupling_eV": 0.8, "r²SCAN_gap_with_the_coupling_eV": 0.79, "valence_top_at": "near k = (0.58, 0.58, 0)", "conduction_bottom_at": "X", "valence_spin_splitting_meV": 11, "conduction_spin_splitting_meV": 0, "conduction_spin_splitting_coefficient_α_eV_Å": 0.08}, "ground_state": {"method": "r²SCAN", "program": "dft", "energy_above_hull_meV_per_atom": 48, "magnetic_order": "none"}, "notes_on_the_results": {"notes": ["r²SCAN's gap with the coupling, 0.79 eV, is well under HSE06's with spin–orbit coupling, 1.40, which can make the spin splittings many times too large.", "Without the coupling, neither edge is a threefold level that lies clear of the other bands, so no split-off energy is given.", "Spins at the valence edge: the band's two branches lie 11 meV apart. The edge is a valley away from the k-points at which time reversal makes them meet, so it has no linear coefficient.", "Spins at the conduction edge: the band's two branches lie within 1 meV of each other. Near X they part by 2αk, with a linear coefficient α of 0.08 eV Å across [1 0 0] and next to nothing along it. The spins turn the opposite way to k as k goes round the point, in Dresselhaus's pattern. Their component along any one axis makes up at most 50% of their squared length, with each direction of k weighted by its splitting squared. The points that are equivalent to it, or nearly, have other axes, and over them all the share is 33%. Rashba's pattern makes up 0% of the spins' squared length, with the same weights.", "The remaining notes are on the crystal's structure and ground state.", "At its size, the gap in r²SCAN is typically 20 to 40% too narrow, by our tests, and can be under half the real one."]}, "run_times": {"this_property": ["r²SCAN+SOC single point with band energies (13 atoms, 4×4×4 k-mesh, with a search for the band edges over many further k-points): 31 s on 16 vCPUs (AMD EPYC)."]}}